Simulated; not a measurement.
{"material": "amorphous C₅₈H₃₀Si₁₂ at 2.226 g/cm³", "family": "covalent amorphous films", "design": {"base": "C", "second": "Si", "second_percent": 12, "third": "H", "third_percent": 30, "fourth": null, "fourth_percent": 0, "packing": 87}, "nominal_atomic_percent": {"C": 58.0, "H": 30.0, "Si": 12.0}, "method": "One cell of this glass, which learned potentials quenched from the melt and DFT then relaxed. One cell's values scatter about the glass's. Springs hindered gas molecules from forming while it was hot, and where there is Si they also hinder any O from bonding to C or H. The density is an input. So fast a quench leaves far more dangling bonds than a real film has, and the composition may really crystallise or unmix. VASP then calculated the cells in r²SCAN+rVV10 at one k-point, without spin. A learned potential proposes how the ions follow a strain or a field, and directions in which it slides are pinned. That can leave one cell's modulus a fifth too high. The moduli are Voigt's averages, an upper bound. Neighbours are counted within 0.4 Å of the sum of their covalent radii but not across four-membered rings, and their means are over the atoms other than hydrogen. The mean bond length averages each kind of bond's median, and leaves out bonds to hydrogen. The formation energy is from the elements' crystals and molecules, with no correction. The electrons' responses are plain r²SCAN's. The spectrum is of independent electrons on a finer mesh, with the empty bands raised by HSE06's shift. The index is at 633 nm, from ε∞ in a finite field, with that spectrum's dispersion.", "check_against_measurements": {"summary": "Against measurements on deposited films, at their measured densities, this method's mean error, and its root-mean-square error in a change, were: Young's modulus 15% high and 31% (9 cases, and 4 with no value); index 31% high and 76% (10 cases, and 7 with no value); dielectric constant κ 4% low and 23% (13 cases, and 1 with no value). Over amorphous materials of all sorts, they were 1% high and 2% for 50 bond lengths, and 1% high and 13% for 53 coordination numbers. The index did no better than predicting no change. No formation energy or thermal conductivity was compared.", "properties": {"Young's modulus": {"bar": "missed, with an error in a change of 31%, against a bar of 22% and 143% for predicting no change", "least_change_taken_as_resolved": "37%"}, "dielectric constant κ": {"bar": "missed, with an error in a change of 23%, against a bar of 15% and 40% for predicting no change", "least_change_taken_as_resolved": "27%"}, "mean bond length": {"bar": "missed, with an error in a change of 2.7% among films, against a bar of 2% and 22% for predicting no change", "least_change_taken_as_resolved": "4%"}, "mean coordination number": {"bar": "missed, with an error in a change of 13% (15% among films), against a bar of 10% and 69% for predicting no change", "least_change_taken_as_resolved": "17%"}}, "failed": {"refractive index": "an error in a change of 76%, against a bar of 3.5% and 18% for predicting no change"}}, "atoms_in_the_cell": {"C": 73, "H": 38, "Si": 15}, "density_g_per_cm3": 2.226, "youngs_modulus_gpa": 163.832, "mean_coordination": 3.5, "mean_bond_length_angstrom": 1.649, "formation_energy_ev_per_atom": 0.292, "pressure_gpa": 7.641, "bulk_modulus_gpa": 120.955, "shear_modulus_gpa": 64.286, "failures": [], "structure_from_the_learned_potential": {"cubic_cell_side_angstrom": 9.99, "positions_angstrom": {"C": [[9.4, 9.07, 3.805], [3.578, 6.571, 7.583], [6.088, 6.974, 8.059], [0.877, 7.634, 5.081], [7.205, 6.179, 3.075], [4.281, 8.645, 5.302], [2.515, 3.169, 5.734], [6.032, 6.46, 9.345], [7.881, 0.317, 8.711], [6.531, 0.637, 2.994], [3.604, 5.278, 2.206], [1.933, 9.617, 4.718], [6.489, 5.982, 4.284], [8.865, 9.334, 6.672], [7.498, 7.427, 7.673], [0.241, 2.668, 8.223], [1.795, 4.254, 3.468], [7.182, 5.895, 0.158], [6.339, 7.107, 5.105], [9.179, 2.935, 7.144], [5.132, 9.743, 4.837], [6.401, 3.564, 4.017], [3.281, 1.074, 7.039], [6.11, 4.689, 4.75], [0.911, 5.41, 3.173], [6.492, 2.339, 4.69], [6.69, 0.273, 8.093], [2.906, 8.652, 5.276], [0.175, 8.984, 0.248], [9.098, 9.777, 8.066], [4.684, 2.969, 7.828], [4.12, 1.613, 7.978], [1.934, 5.667, 9.318], [9.33, 8.722, 1.448], [9.5, 1.412, 0.748], [9.492, 8.542, 8.89], [8.023, 7.268, 2.88], [0.987, 5.53, 8.363], [2.715, 1.696, 5.9], [4.767, 8.849, 2.594], [0.681, 8.89, 4.417], [7.429, 7.974, 5.161], [2.432, 6.549, 6.693], [0.551, 0.469, 0.161], [3.319, 5.905, 8.906], [5.798, 0.469, 5.929], [7.534, 8.602, 6.531], [6.548, 9.736, 6.791], [9.567, 1.276, 2.243], [4.994, 7.349, 5.764], [8.328, 8.078, 4.048], [8.627, 7.567, 1.565], [5.458, 9.77, 3.536], [7.501, 9.94, 2.051], [2.0, 1.0, 4.927], [1.319, 6.646, 2.87], [8.41, 6.768, 0.254], [6.775, 3.469, 2.558], [7.335, 1.373, 4.036], [4.876, 7.063, 7.249], [4.747, 5.627, 1.614], [9.024, 9.8, 2.506], [5.806, 4.441, 6.185], [5.489, 3.054, 6.624], [2.121, 7.487, 5.648], [6.015, 1.656, 0.314], [1.419, 3.351, 4.66], [0.956, 1.643, 2.749], [1.036, 1.902, 4.24], [5.869, 1.982, 5.879], [8.227, 7.78, 9.076], [1.295, 5.815, 7.047], [3.262, 4.625, 3.468]], "H": [[1.089, 8.375, 0.342], [9.955, 5.258, 8.588], [3.891, 3.761, 3.655], [1.655, 5.62, 0.367], [0.625, 7.37, 2.498], [6.657, 4.803, 6.8], [5.085, 9.043, 1.575], [8.897, 0.176, 5.973], [9.132, 3.528, 3.835], [3.464, 5.325, 4.292], [4.365, 6.574, 5.313], [2.338, 6.983, 2.984], [0.52, 5.681, 6.313], [9.31, 6.16, 0.116], [8.198, 2.545, 7.415], [4.992, 5.066, 6.54], [0.051, 1.658, 4.67], [7.805, 0.68, 4.723], [9.67, 8.665, 6.4], [5.011, 7.81, 2.823], [3.862, 4.94, 8.924], [3.448, 3.668, 5.49], [1.151, 3.213, 7.995], [7.08, 8.971, 1.823], [3.683, 8.957, 2.645], [9.834, 5.224, 3.128], [4.283, 2.214, 2.455], [0.231, 7.95, 8.325], [3.891, 3.72, 7.764], [8.048, 6.602, 7.2], [9.053, 3.997, 6.921], [2.72, 5.635, 1.702], [1.667, 0.844, 2.51], [9.454, 2.447, 6.209], [2.2, 3.633, 6.667], [0.562, 3.809, 5.147], [7.504, 8.451, 9.531], [0.061, 6.939, 5.148]], "Si": [[5.505, 3.264, 9.52], [3.646, 8.903, 9.592], [9.713, 3.142, 0.048], [8.387, 2.535, 3.068], [3.174, 2.872, 0.417], [5.17, 0.569, 9.077], [0.61, 0.842, 8.315], [7.732, 0.91, 0.417], [2.387, 0.738, 0.22], [7.579, 4.246, 9.379], [6.524, 5.146, 1.756], [4.448, 6.669, 0.148], [5.693, 2.035, 2.042], [1.463, 3.245, 1.858], [2.453, 9.532, 7.665]]}}, "structure_relaxed_by_dft": {"cubic_cell_side_angstrom": 9.99, "positions_angstrom": {"C": [[9.381, 9.101, 3.826], [3.545, 6.554, 7.621], [6.1, 6.916, 8.047], [0.833, 7.668, 5.144], [7.219, 6.166, 3.102], [4.256, 8.595, 5.31], [2.575, 3.212, 5.654], [6.063, 6.356, 9.304], [7.83, 0.381, 8.702], [6.506, 0.626, 3.007], [3.619, 5.349, 2.152], [1.925, 9.629, 4.757], [6.505, 5.969, 4.311], [8.81, 9.376, 6.675], [7.487, 7.432, 7.658], [0.356, 2.675, 8.265], [1.839, 4.221, 3.324], [7.215, 5.884, 0.169], [6.317, 7.095, 5.116], [9.373, 2.918, 7.097], [5.105, 9.69, 4.829], [6.413, 3.535, 4.041], [3.127, 1.211, 7.163], [6.148, 4.663, 4.771], [0.918, 5.372, 3.103], [6.474, 2.304, 4.731], [6.639, 0.355, 8.078], [2.888, 8.648, 5.354], [0.122, 8.959, 0.231], [9.048, 9.831, 8.071], [4.68, 3.101, 7.851], [3.868, 1.9, 8.224], [1.783, 5.867, 9.368], [9.312, 8.72, 1.448], [9.501, 1.405, 0.749], [9.423, 8.58, 8.881], [7.988, 7.288, 2.876], [0.907, 5.574, 8.378], [2.712, 1.744, 5.951], [4.824, 8.755, 2.605], [0.664, 8.899, 4.429], [7.399, 7.986, 5.159], [2.407, 6.526, 6.717], [0.546, 0.427, 0.174], [3.208, 5.926, 8.973], [5.698, 0.445, 5.933], [7.486, 8.622, 6.543], [6.474, 9.744, 6.807], [9.588, 1.268, 2.243], [4.966, 7.297, 5.774], [8.296, 8.098, 4.051], [8.597, 7.577, 1.56], [5.462, 9.715, 3.54], [7.492, 9.95, 2.068], [2.015, 1.0, 4.943], [1.284, 6.638, 2.908], [8.412, 6.786, 0.24], [6.797, 3.44, 2.581], [7.317, 1.336, 4.074], [4.847, 7.009, 7.268], [4.791, 5.626, 1.589], [9.019, 9.801, 2.513], [5.87, 4.396, 6.2], [5.431, 3.045, 6.635], [2.072, 7.512, 5.729], [6.026, 1.693, 0.336], [1.486, 3.347, 4.558], [1.007, 1.62, 2.693], [1.102, 1.896, 4.187], [5.778, 1.948, 5.89], [8.177, 7.801, 9.07], [1.303, 5.732, 7.049], [3.283, 4.645, 3.382]], "H": [[1.003, 8.297, 0.3], [9.847, 5.34, 8.549], [3.949, 3.802, 3.55], [1.469, 5.942, 0.413], [0.561, 7.366, 2.605], [6.8, 4.593, 6.818], [5.15, 8.93, 1.58], [8.856, 0.212, 5.967], [9.073, 3.505, 3.954], [3.433, 5.329, 4.235], [4.353, 6.508, 5.319], [2.296, 7.0, 3.035], [0.561, 5.562, 6.281], [9.342, 6.228, 0.097], [8.388, 2.483, 7.29], [5.179, 5.119, 6.617], [0.102, 1.668, 4.605], [7.766, 0.622, 4.75], [9.624, 8.702, 6.419], [5.086, 7.727, 2.869], [3.523, 4.864, 8.937], [3.531, 3.646, 5.369], [1.298, 3.198, 8.081], [7.075, 8.986, 1.817], [3.732, 8.829, 2.63], [9.849, 5.138, 3.008], [4.264, 2.22, 2.492], [0.154, 7.997, 8.294], [4.068, 3.998, 7.765], [8.081, 6.629, 7.19], [9.212, 3.977, 6.874], [2.744, 5.753, 1.664], [1.692, 0.766, 2.492], [9.75, 2.446, 6.188], [2.273, 3.764, 6.545], [0.621, 3.821, 5.019], [7.424, 8.448, 9.526], [0.008, 6.979, 5.228]], "Si": [[5.551, 3.348, 9.576], [3.72, 8.867, 9.552], [9.706, 3.151, 0.049], [8.403, 2.503, 3.113], [3.235, 2.567, 0.117], [5.123, 0.674, 9.086], [0.626, 0.827, 8.356], [7.717, 0.911, 0.43], [2.387, 0.48, 0.466], [7.626, 4.267, 9.278], [6.561, 5.121, 1.764], [4.472, 6.608, 0.102], [5.673, 2.026, 2.065], [1.501, 3.196, 1.669], [2.456, 9.542, 7.674]]}}, "run_times": ["melt and quenches on learned NEPs in LAMMPS, and an anneal on PET-MAD-S 1.6, 6 runs (126 to 128 atoms): 8,132 to 8,397 s each on 4 vCPUs (AMD EPYC).", "r²SCAN+rVV10 relaxation in VASP, 5 runs (126 to 128 atoms): 323 to 720 s each on 16 vCPUs (AMD EPYC).", "r²SCAN response to a field in VASP, with no result, 3 runs: 58 to 3,352 s each on 16 vCPUs (AMD EPYC).", "r²SCAN+rVV10 elastic constants in VASP, 5 runs (126 to 128 atoms): 532 to 1,228 s each on 16 vCPUs (AMD EPYC, Intel Xeon).", "HSE06 levels in VASP, 4 runs (126 to 128 atoms): 64 to 160 s each on 16 vCPUs (AMD EPYC, Intel Xeon).", "r²SCAN optical spectrum in VASP, 4 runs (126 to 128 atoms): 155 to 453 s each on 16 vCPUs (AMD EPYC, Intel Xeon).", "r²SCAN response to a field in VASP (126 atoms): 4,326 s on 16 vCPUs (AMD EPYC).", "a step, with no result: 8,728 s on 16 vCPUs (AMD EPYC)."]}